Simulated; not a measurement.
{"formula": "Sr2SnO4", "space_group": "Cmce", "property": "large polarons", "method": {"name": "r²SCAN, by Fröhlich's model and Feynman's solution of it, from the band masses, the Born charges and the vibrations at Γ", "program": "dft", "known_error": "In our tests on six simple semiconductors and halides, the electrons' coupling lay within 20% of the value that follows from measurements in five (listed by Devreese, arXiv:cond-mat/0004497) and was half of it in CuCl (whose measured phonon we took from memory), and holes, edges of d or f bands and compounds of Pb, Bi or Po weren't tested."}, "notes": ["Spin–orbit coupling is left out. Where an edge is made of the levels of Sn, other than s levels, it can change that carrier's mass severalfold, and the other values change with the mass.", "Masses are in electron masses, at the polar phonons' energy from each band edge, and α is the Fröhlich coupling. The model leaves out short-range forces, which can trap a carrier whatever its α.", "Here k is in the reciprocal vectors of the cell that is given.", "The remaining notes are on the crystal's structure and ground state.", "The gap in r²SCAN is typically 20 to 30% too narrow, by our tests."], "caution": "Some of these results are doubtful; see the notes after them.", "structure": {"cell": {"a": 5.718, "b": 12.535, "c": 5.807}, "sites": [["Sr", "8f", 0, 0.1469, 0.4873], ["Sn", "4a", 0, 0, 0], ["O", "8e", 0.25, 0.4833, 0.25], ["O", "8f", 0, 0.1628, 0.0468]], "relaxed_in": "r²SCAN", "starting_structure": "a calculated one from the Materials Project"}, "values": {"electron_frohlich_coupling": 2.23, "electron_polaron_binding_meV": 123, "electron_polaron_mass_m_e": 0.63, "hole_frohlich_coupling": 6.17, "hole_polaron_binding_meV": null, "hole_polaron_mass_m_e": null, "mean_longitudinal_polar_phonon_meV": 53}, "ground_state": {"method": "r²SCAN", "program": "dft", "energy_above_hull_meV_per_atom": 0, "magnetic_order": "none"}, "notes_on_the_results": {"notes": ["ε∞ is 3.64 and ε₀ is 17.9, and 1/ε∞ − 1/ε₀, as a mean over directions, is 0.215. The longitudinal polar modes that screen most lie between 23 and 91 meV. One mean stands for them only roughly.", "Electrons, at Γ: the conductivity mass is 0.40, and α uses ⟨√m⟩² = 0.40. Summed over the polar modes, α is 2.23, and with a mean phonon of 54 meV the length √(ħ/2mω) is 13.4 Å. The polaron is bound by 123 meV, and its mass is 0.63.", "Holes, at a point near k = (0, 1, 0.27): the conductivity mass is 4.0, and α uses ⟨√m⟩² = 3.0. Summed over the polar modes, α is 6.17, and with a mean phonon of 53 meV the length √(ħ/2mω) is 4.9 Å. The polaron is bound by 371 meV, and its mass is 36. With the band's anisotropy, the coupling adds to the polaron's mass, to first order, as α = 6.85 would in a round band. By direction and band, the masses run from about 1.6 to 6.3 or more, so one mass stands for them only roughly. The polaron's binding and mass count as no value, since so strongly coupled a carrier may well trap itself and hop, which a large polaron's model doesn't describe. Another valley at a point near k = (0, 0.1, 0), 0.09 eV further from the gap, is left out.", "Each band within 0.12 eV of an edge is calculated out to 0.4 Å⁻¹ from it, and interpolated smoothly between the calculated directions. The conductivity mass is from the carriers' mean squared speed in those bands, by Boltzmann's weights. Their kT is set to two fifths of the phonons' energy, so that a parabolic band's current would be carried at that energy.", "For the coupling and the range of masses, a band is taken as a parabola in each direction, which understates α and the polaron's mass where it flattens further out. Where it doesn't reach the phonons' energy, the parabola is fitted where it comes nearest to that, and is rough. In the coupling, a split-off band counts by its Boltzmann factor at 300 K, or is left out if it's over 0.04 eV away and flat in some direction. A polaron's mass is the conductivity mass times the factor that Feynman's whole solution gives for the ellipsoid that best fits its band.", "The lowest vibration at Γ, at 19 cm⁻¹, is too near zero to tell whether the crystal would distort."]}, "run_times": {"this_property": ["r²SCAN DFPT Γ-point phonons, permittivity and Born charges with their ground state (14 atoms, 48 k-points, 128-point k-mesh for the field's response in a reduced basis): 3.3 min on 16 vCPUs (AMD EPYC).", "r²SCAN single point with band energies, 3 runs (14 atoms, 48 k-points): from 5 s to 15 s (both of those: bands at 7 k-points) on 4 vCPUs, summing to 31 s.", "r²SCAN single point with band energies (14 atoms, 48 k-points, bands at 105 k-points): 7 s on 16 vCPUs (AMD EPYC).", "Together these used 57 vCPU-minutes."]}}